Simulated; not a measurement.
{"formula": "YTa2Al4", "space_group": "I4/mmm", "property": "plasma frequency and Fermi velocity", "method": {"name": "r²SCAN", "program": "The DFT code and BoltzTraP2 26.3.1", "known_error": "In our tests on 28 metals, its plasma frequencies missed the measured ones by 13% in the median and were mostly too high, most of all in the magnets Fe and FeSn, at 1.7 and 2.6 times the measured."}, "notes": ["BoltzTraP2 interpolated the bands from 405 irreducible k-points. The sums over the Fermi surface are at 300 K, without spin–orbit coupling. The plasma frequency is Drude's, unscreened. All electrons are taken to have one mean free path λ, which isn't calculated. Correlations that make electrons heavier are left out."], "structure": {"cell": {"a": 6.859, "c": 5.459}, "sites": [["Y", "2a", 0, 0, 0], ["Ta", "4d", 0, 0.5, 0.25], ["Al", "8h", 0.306, 0.306, 0]], "relaxed_in": "r²SCAN", "starting_structure": "a calculated one, made by putting other elements into a structure from the Materials Project or the Crystallography Open Database and relaxing it with the learned potential PET-OMat"}, "values": {"plasma_frequency_eV": 3.92, "rms_fermi_velocity_1e5_m_per_s": 5.35, "resistivity_times_mean_free_path_1e-16_ohm_m2": 17.8, "lowest_plasma_frequency_eV": 3.7, "highest_plasma_frequency_eV": 4.31, "resistivity_times_mean_free_path_along_best_axis_1e-16_ohm_m2": 15.1, "resistivity_times_mean_free_path_along_worst_axis_1e-16_ohm_m2": 19.6}, "ground_state": {"method": "r²SCAN", "program": "dft", "energy_above_hull_meV_per_atom": 6, "magnetic_order": "none"}, "notes_on_the_results": {"notes": ["The plasma frequency is 3.70 eV in the ab plane and 4.31 along c, with a root mean square of 3.92. On their own k-mesh, these sums have 0.38 states per eV and atom at the Fermi level.", "The resistivity times λ is 19.6 × 10⁻¹⁶ Ω m² in the ab plane and 15.1 along c, with a harmonic mean of 17.8."]}, "run_times": {"this_property": ["r²SCAN single point with band energies, 2 runs (7 atoms, 7×7×7 k-mesh): 10 s (bands at 75 k-points) and 13 s (bands at 163 k-points) on 4 vCPUs (AMD EPYC).", "r²SCAN single point with band energies, 3 runs (7 atoms, 7×7×7 k-mesh): from 8 s to 10 s (both of those: bands at 320 k-points) on 16 vCPUs (AMD EPYC), summing to 27 s.", "BoltzTraP2, band interpolation and Boltzmann transport, 3 runs (7 atoms): from 8 s (5 bands, 75 irreducible k-points) to 9 s (6 bands, 163 irreducible k-points) on 4 vCPUs (AMD EPYC), summing to 25 s.", "Together these used 10 vCPU-minutes."]}}